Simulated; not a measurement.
{"formula": "Ir4AgB3", "space_group": "Pmmm", "property": "plasma frequency and Fermi velocity", "method": {"name": "r²SCAN", "program": "The DFT code and BoltzTraP2 26.3.1", "known_error": "In our tests on 28 metals, its plasma frequencies missed the measured ones by 13% in the median and were mostly too high, most of all in the magnets Fe and FeSn, at 1.7 and 2.6 times the measured."}, "notes": ["BoltzTraP2 interpolated the bands from 540 irreducible k-points. The sums over the Fermi surface are at 300 K, without spin–orbit coupling. The plasma frequency is Drude's, unscreened. All electrons are taken to have one mean free path λ, which isn't calculated. Correlations that make electrons heavier are left out."], "values": {"plasma_frequency_eV": 5.3, "rms_fermi_velocity_1e5_m_per_s": 6.25, "resistivity_times_mean_free_path_1e-16_ohm_m2": 11.7, "lowest_plasma_frequency_eV": 2.31, "highest_plasma_frequency_eV": 6.64, "resistivity_times_mean_free_path_along_best_axis_1e-16_ohm_m2": 7.6, "resistivity_times_mean_free_path_along_worst_axis_1e-16_ohm_m2": 62.8}, "structure": {"cell": {"a": 2.805, "b": 2.831, "c": 24.072}, "sites": [["Ir", "2q", 0, 0, 0.3049], ["Ir", "2r", 0, 0.5, 0.4096], ["Ir", "2s", 0.5, 0, 0.1983], ["Ir", "2t", 0.5, 0.5, 0.091], ["Ag", "1a", 0, 0, 0], ["Ag", "1d", 0.5, 0, 0.5], ["B", "2q", 0, 0, 0.1251], ["B", "2r", 0, 0.5, 0.2399], ["B", "2s", 0.5, 0, 0.3732]], "relaxed_in": "r²SCAN", "starting_structure": "a calculated one, made by putting other elements into a structure from the Materials Project or the Crystallography Open Database and relaxing it with the learned potential PET-OMat"}, "ground_state": {"method": "r²SCAN", "program": "dft", "energy_above_hull_meV_per_atom": 30, "magnetic_order": "none"}, "notes_on_the_results": {"notes": ["The plasma frequency is 6.64 eV along b, 5.91 along a and 2.31 along c, with a root mean square of 5.30. On their own k-mesh, these sums have 0.33 states per eV and atom at the Fermi level.", "The resistivity times λ is 7.60 × 10⁻¹⁶ Ω m² along b, 9.20 along a and 62.8 along c, with a harmonic mean of 11.7."]}, "run_times": {"this_property": ["r²SCAN single point with band energies, 5 runs (16 atoms, 224 k-points): from 14 s (bands at 108 k-points) to 26 s (bands at 320 k-points) on 16 vCPUs (AMD EPYC), summing to 1.8 min.", "BoltzTraP2, band interpolation and Boltzmann transport, 3 runs (16 atoms, 17 bands): from 9 s (108 irreducible k-points) to 11 s (232 irreducible k-points) on 4 vCPUs (AMD EPYC), summing to 29 s.", "Together these used 31 vCPU-minutes."]}}